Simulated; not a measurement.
{"formula": "Ni3Sn4", "space_group": "C2/m", "property": "relaxed structure and ground state", "method": {"name": "optB88-vdW", "program": "VASP 6.6.1", "in_general": "The crystal is relaxed with density functional theory in VASP, a plane-wave PAW code, using optB88-vdW, a nonlocal van der Waals functional, with spin. DFT starts from a learned potential's guess (PET-MAD or PET-OMat) where that lies near the starting structure, and from the starting structure too where the guess goes far. A few collinear magnetic orders are tried wherever a moment survives, and the relaxation keeps the starting symmetry unless such an order lowers it. All this is at 0 K, for perfectly ordered crystals, without zero-point energy, spin–orbit coupling or a Hubbard U. VASP gives the energies, forces and stresses, and our own optimiser moves the atoms and the cell, with the stress corrected for the finite cutoff."}, "structure": {"cell": {"a": 12.337, "b": 4.082, "c": 5.278, "beta": 104.62}, "sites": [["Ni", "2a", 0, 0, 0], ["Ni", "4i", 0.2165, 0, 0.3356], ["Sn", "4i", 0.1717, 0, 0.8132], ["Sn", "4i", 0.4275, 0, 0.6868]], "relaxed_in": "optB88-vdW", "starting_structure": "a measured one from the Crystallography Open Database", "before_relaxation": {"space_group": "C2/m", "cell": {"a": 12.214, "b": 4.06, "c": 5.219, "beta": 105}, "sites": [["Ni", "2a", 0, 0, 0], ["Ni", "4i", 0.2147, 0, 0.3369], ["Sn", "4i", 0.1718, 0, 0.8123], ["Sn", "4i", 0.4286, 0, 0.6864]]}}, "values": {"volume_Å3_per_atom": 18.37, "density_g_per_cm3": 8.41, "formation_energy_eV_per_atom": -0.204, "band_gap_eV": 0.0, "magnetic_order": "none"}, "measured": ["Measured at an unlisted temperature: a = 12.214 Å, b = 4.060 Å, c = 5.219 Å and β = 105.00° (Jeitschko and Jaberg, Acta Crystallographica B 38, 598, 1982; COD 2106093). The relaxed volume is 2.9% larger. In the measured cell, the relaxed fractional coordinates put every atom within 0.03 Å of its measured place."], "notes_on_the_results": {"notes": ["Relaxed Ni₃Sn₄: space group C2/m, 7 atoms in the primitive cell, 18.37 Å³ per atom, 8.41 g/cm³", "Neighbours: Ni1 has 6 Sn (2 at 2.55 and 4 at 2.64 Å) and 2 Ni at 2.81 Å. Ni2 has 3 Ni (2 at 2.67 and 1 at 2.81 Å) and 7 Sn at 2.67 to 2.79 Å. Sn1 has 5 Ni at 2.55 to 2.71 Å and 5 Sn (2 at 3.14, 2 at 3.32 and 1 at 3.39 Å). Sn2 has 5 Ni (2 at 2.64, 2 at 2.69 and 1 at 2.79 Å) and 5 Sn at 2.98 to 3.39 Å.", "Formation energy: −0.204 eV per atom, from ferromagnetic fcc Ni (space group Fm-3m) and grey Sn (space group Fd-3m).", "Magnetism: no moments. No lower state came from starting with parallel spins.", "Band gap (optB88-vdW): none, so it is a metal. The density of states at the Fermi level, averaged over about 0.1 eV, is 0.43 per eV per atom."]}, "run_times": {"this_calculation": ["VASP, optB88-vdW single point, 5 runs (7 atoms): from 86 s (200 k-points, light settings) to 4.6 min (48 k-points, spin-polarised, light settings) on 16 vCPUs, summing to 12 min.", "The learned potential PET-OMat, finite-difference Hessian to precondition DFT's relaxation, 2 runs (7 atoms): 5 s each on 4 vCPUs (AMD EPYC).", "VASP, optB88-vdW relaxation, 2 runs (7 atoms, 3 steps): 3.9 min (160 k-points) and 6.8 min (392 k-points) on 16 vCPUs.", "VASP, optB88-vdW single point with band energies (7 atoms, 384 k-points, bands at 282 k-points): 6.0 min on 16 vCPUs (AMD EPYC).", "Together these used 7.7 vCPU-hours."]}}